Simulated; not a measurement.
{"formula": "TaNb(PO4)3", "space_group": "R3c", "property": "piezoelectric response", "method": {"name": "r²SCAN, from the Berry phases and stresses of strained cells, the Born charges and the vibrations at Γ, at 0 K", "program": "dft", "known_error": "In our tests of r²SCAN on three crystals like wurtzite, d₃₃ was 2 to 20% from the measured one, and a soft crystal's coefficients, or those whose electrons' and atoms' parts largely cancel, can be much further off; none of those tests was on a magnet."}, "notes": ["The values leave out spin–orbit coupling.", "The remaining notes are on the crystal's structure and ground state.", "r²SCAN can choose the wrong magnetic order, or give one to a crystal that really has none."], "caution": "The crystal's structure or ground state is in some doubt; see the notes after the results.", "structure": {"cell": {"a": 8.797, "c": 21.93}, "sites": [["Ta", "6a", 0, 0, -0.001], ["Nb", "6a", 0, 0, 0.2165], ["P", "18b", 0.0052, 0.287, 0.108], ["O", "18b", 0.021, 0.2028, 0.7663], ["O", "18b", 0.0328, 0.1969, 0.0521], ["O", "18b", 0.1521, 0.4666, 0.832], ["O", "18b", 0.1725, 0.4686, 0.1149]], "relaxed_in": "r²SCAN", "starting_structure": "a guess, made by putting other elements into another crystal's structure, and relaxing or resizing it with learned potentials"}, "values": {"largest_longitudinal_e_C_per_m2": null, "largest_longitudinal_d_pC_per_N": null, "largest_shear_d_pC_per_N": null, "size_of_hydrostatic_d_pC_per_N": null, "largest_longitudinal_g_mV_m_per_N": null, "largest_thickness_coupling_k2_percent": null, "largest_shear_thickness_coupling_k2_percent": null, "largest_clamped_film_e31f_C_per_m2": null, "largest_harvesting_figure_GPa": null, "e_C_per_m2": null, "d_pC_per_N": null}, "ground_state": {"method": "r²SCAN", "program": "dft", "energy_above_hull_meV_per_atom": 0, "magnetic_order": "ferromagnetic", "kind_of_order_is_decided_in_this_method": false}, "notes_on_the_results": {"notes": ["No reliable coefficients were found. A vibration at Γ is imaginary, at 269i cm⁻¹, so in r²SCAN the crystal would distort, unless zero-point motion or heat holds it. The response to a strain is given only at a minimum. That vibration's kinetic energy is 98% O. Moving the atoms along the vibration at 269i cm⁻¹ would lower the space group to Cc, or further, depending on how its components are combined.", "The remaining notes are on the crystal's structure and ground state.", "The magnetic order is undecided, since the lowest states are too close to rank with confidence.", "The gap depends on the order: in r²SCAN and on the same k-points, another state, with opposed spins and no net moment, has a gap that is 0.10 eV wider.", "Without a U, the gap in r²SCAN of a compound with moments on an open d shell can be several times too narrow."]}, "run_times": {"this_property": ["r²SCAN finite-difference Γ-point phonons with their ground state (34 atoms, 108 k-points, spin-polarised): 35 min on 16 vCPUs (AMD EPYC).", "r²SCAN single point with Berry-phase polarisation, 35 runs (34 atoms, 5×5×5 k-mesh, spin-polarised): 53 s to 5.9 min each on 16 vCPUs (Intel Xeon), summing to 2.0 h.", "HSE06 single point (34 atoms, 16 k-points, spin-polarised): 4.1 min on 16 vCPUs (Intel Xeon).", "HSE06 DFPT permittivity and Born charges with their ground state (34 atoms, 16 k-points, further k-points of its own for the field's response, spin-polarised): 8.3 min on 32 vCPUs (Intel Xeon).", "Together these used 47 vCPU-hours."]}}